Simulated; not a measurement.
{"property": "migration barrier of a dopant or an impurity", "host": "BeO", "host_structure": "wurtzite", "guest": "Zr", "defect": "interstitial Zr", "charge": 4, "unpaired_electrons": 0, "choice_of_charge": "A rough first look in r²SCAN tried the charges +4, +3 and +2. This one was taken as the lowest of those over part of the gap. It needn't be the stable one at a given Fermi level.", "definition": "The highest point of the lowest path that was found on which the guest can travel without end in at least one direction, counted from the defect's lowest form (a form is a relaxed local minimum), at a fixed charge and spin. As for diffusion in equilibrium, the path needn't pass through that form, though a guest that starts there has to get out of it first. The guest may take a host atom's site while that atom stays beside it (within 3.3 Å for the lowest form, unless the path has a lower one, and about 4.6 Å on the way, or 0.3 Å more in the larger cell). It leaves out the energy to form the defect, and any trapping at others.", "method": "Plane-wave PAW DFT in our DFT code, on the host's r²SCAN lattice, with the supercell fixed and all atoms free. Forms were relaxed from many starts and joined by climbing-image elastic bands, in r²SCAN at 420 eV, in 144 sites with one mean-value k-point. The search then went on from its low forms and hops in 432 sites with the Γ point. In all it took 251 relaxations and 265 bands in r²SCAN. r²SCAN's barrier is from single points on the deciding structures, at 520 eV with one mean-value k-point. HSE06's adds to each of those the change from r²SCAN to HSE06 in the 144-site cell, where both relaxed the forms and the bands. HSE06 had no search of its own. The barrier has no spin polarisation. Single points at 420 eV, with the searches' k-points, then tested the lowest form and the highest saddle against r²SCAN's triplet and, if that lay under 2.5 eV above, against a start with opposite spins. Warnings about magnetism can come from those. A charged cell has a uniform background, and no correction, which would nearly cancel in a barrier. There is no zero-point, thermal, spin–orbit or added dispersion term.", "known_errors": "Against measured barriers of interstitials, r²SCAN missed 13 in covalent semiconductors, mostly silicon, by 0.11 eV on average (at worst 0.75 too low); 5 of H, Li and He in TiO₂, SnO₂ and In₂O₃ by 0.42 eV on average (at worst 1.15 too low); and 10 loosely measured ones, most in nitrides, by 0.43 eV on average (at worst 1.15 too low). HSE06 did about as well. None was of a halogen or in HfO₂, ZrO₂ or Al₂O₃, and a measured barrier can include trapping or be along a harder direction. The search can miss a lower form or path. A second one, with other random starts and twice the effort, moved 3 of 97 barriers by over 0.1 eV. VASP, on the same structures, came within 0.02 eV of 18 r²SCAN barriers of closed-shell defects in hosts with a gap, on average, and 0.11 at worst.", "doubts": ["Some of these results are doubtful; see the notes after them."], "migration_barrier_eV": {"r2SCAN": 2.0, "HSE06": 1.98}, "r2SCAN_barrier_is_for_travel": "in all three dimensions", "directions": {"about": "These are r²SCAN's as relaxed, and those by extent count from form A. Directions and planes are in the conventional cell, and stand for their equivalents, which together may span more dimensions than one path does. All but the lowest had a lighter search, and so are upper bounds.", "r2SCAN_barriers_by_extent_of_travel_eV": {"in all three dimensions": 2.0}}, "path": {"about": "Structures and energies here are r²SCAN's as relaxed, before the final single points, and energies count from form A. A letter stands for all of a form's copies by symmetry, and a hop may be taken either way. Up to five of the lowest forms are listed, with those on the path. Other atoms than those named may lie well off their sites.", "forms": {"A": {"r2SCAN_energy_eV": 0.0, "is": "Zr on a site of Be, with a displaced Be atom 3.1 Å from it. Nearest to the guest are 4 O at 1.93 to 1.99 Å and 1 O at 2.24 Å."}, "B": {"r2SCAN_energy_eV": 0.09, "is": "Zr on a site of Be, with a displaced Be atom 3.2 Å from it. Nearest to the guest are 4 O at 1.93 to 1.99 Å and 1 O at 2.24 Å."}, "C": {"r2SCAN_energy_eV": 0.11, "is": "Zr on a site of Be, with a displaced Be atom 3.0 Å from it. Nearest to the guest are 4 O at 1.93 to 1.99 Å and 1 O at 2.25 Å."}, "D": {"r2SCAN_energy_eV": 0.13, "is": "Zr on a site of Be, with a displaced Be atom 3.1 Å from it. Nearest to the guest are 4 O at 1.93 to 2.01 Å and 1 O at 2.23 Å."}, "E": {"r2SCAN_energy_eV": 0.71, "is": "Zr on a site of Be, with a displaced Be atom 3.0 Å from it. Nearest to the guest are 4 O at 1.92 to 1.99 Å and 1 O at 2.24 Å."}, "F": {"r2SCAN_energy_eV": 1.49, "is": "Zr 0.5 Å from a site of Be, with a displaced Be atom 2.6 Å from it. Nearest to the guest are 5 O at 1.84 to 2.13 Å."}, "G": {"r2SCAN_energy_eV": 1.77, "is": "Zr between the sites, with a displaced Be atom 2.7 Å from it. Nearest to the guest are 4 O at 1.90 to 2.15 Å and 2 O at 2.35 Å."}, "H": {"r2SCAN_energy_eV": 1.89, "is": "Zr between the sites. Nearest to the guest are 4 O at 1.84 to 2.15 Å."}, "I": {"r2SCAN_energy_eV": 1.99, "is": "Zr between the sites. Nearest to the guest are 5 O at 1.84 to 2.21 Å."}}, "hops": [{"hop": 1, "between": ["D", "A"], "largest_moves": "Be by 1.7 Å and Be by 1.6 Å", "r2SCAN_energies_along_it_eV": [0.13, 0.11, 0.42, 0.72, 0.74, 0.27, 0.0]}, {"hop": 2, "between": ["D", "B"], "largest_moves": "Be by 0.5 Å", "r2SCAN_energies_along_it_eV": [0.13, 0.15, 0.15, 0.1, 0.09]}, {"hop": 3, "between": ["B", "G"], "largest_moves": "Be by 1.8 Å, Be by 1.2 Å and Zr by 1.1 Å", "r2SCAN_energies_along_it_eV": [0.09, 0.5, 0.88, 0.9, 1.0, 1.45, 1.67, 1.86, 1.84, 1.77]}, {"hop": 4, "between": ["I", "G"], "largest_moves": "Be by 1.2 Å and Zr by 0.6 Å", "r2SCAN_energies_along_it_eV": [1.99, 2.0, 1.99, 1.88, 1.77], "is_the_highest": true}, {"hop": 5, "between": ["I", "H"], "largest_moves": "Be by 0.6 Å", "r2SCAN_energies_along_it_eV": [1.99, 2.0, 1.98, 1.92, 1.89]}, {"hop": 6, "between": ["F", "H"], "largest_moves": "Zr by 1.1 Å, Be by 1.0 Å and Be by 0.9 Å", "r2SCAN_energies_along_it_eV": [1.49, 1.66, 1.74, 1.93, 1.97, 1.89]}, {"hop": 7, "between": ["E", "F"], "largest_moves": "Be by 1.9 Å and Be by 1.2 Å", "r2SCAN_energies_along_it_eV": [0.71, 0.92, 1.11, 1.44, 1.7, 1.8, 1.68, 1.65, 1.49]}, {"hop": 8, "between": ["E", "B"], "largest_moves": "Be by 1.1 Å", "r2SCAN_energies_along_it_eV": [0.71, 0.72, 0.56, 0.22, 0.09]}], "a_sequence_of_hops_that_repeats": [1, 2, 3, 4, 5, 6, 7, 8, 2, 1], "at_the_highest_saddle": "Nearest to the guest are 3 O at 1.84 to 1.98 Å and 2 O at 2.18 to 2.20 Å."}, "r2SCAN_as_relaxed_by_sites_in_the_supercell_eV": {"144": 1.99, "432": 2.0, "144, for the larger cell's form and saddle": 1.99}, "structures": {"about": "The cells are the host's r²SCAN ones. The atoms are those within 4.5 Å of the guest, in Å from it, as r²SCAN relaxed them. The saddle needn't lie beside the lowest form.", "space_group": "P6_3mc (186)", "conventional_cell_ang": [[2.69, 0.0, 0.0], [-1.345, 2.33, 0.0], [0.0, 0.0, 4.37]], "supercell_ang": [[0.0, 13.979, 0.0], [-12.106, 6.99, 0.0], [0.0, 0.0, 17.479]], "lowest_form": ["Zr 0.00 0.00 0.00", "O 1.63 -0.94 -0.43", "O 0.01 1.88 -0.43", "O -1.68 -0.97 -0.27", "O -0.01 -0.01 1.99", "O 0.07 0.04 -2.24", "Be 1.49 -0.82 -2.12", "Be 0.03 1.70 -2.12", "Be 1.45 -2.46 0.22", "Be -1.41 2.48 0.22", "Be 1.43 2.48 0.20", "Be 2.86 0.00 0.20", "Be -1.40 -2.51 0.29", "Be -2.88 0.04 0.29", "Be 1.41 -0.82 2.46", "Be 0.00 1.63 2.46", "Be -1.41 -0.82 2.48", "O 0.00 -3.07 -0.34", "O -2.66 1.53 -0.34", "O 2.67 1.54 -0.36", "Be -2.36 -1.36 -1.58", "Be -1.10 -0.64 -2.97", "O 1.34 2.33 1.83", "O 2.69 0.00 1.83", "O 1.35 -2.33 1.83", "O -1.34 2.33 1.83", "O -1.35 -2.35 1.87", "O -2.72 0.00 1.87", "O -1.39 -2.27 -2.52", "O -2.66 -0.07 -2.52", "Be 0.03 -3.12 -1.99", "Be -2.68 1.58 -1.99", "O 1.34 -2.34 -2.58", "O -1.36 2.33 -2.58", "Be 2.72 1.57 -2.04", "O 2.74 0.01 -2.58", "O 1.38 2.37 -2.58", "Be 2.70 1.56 2.39", "Be 0.01 -3.13 2.41", "Be -2.71 1.58 2.41", "O -2.73 -3.15 -0.40", "O -4.10 -0.79 -0.40", "O 2.74 -3.17 -0.37", "O -1.37 3.95 -0.37", "O 1.38 3.96 -0.37", "O 4.12 -0.79 -0.37", "O 1.36 -0.78 4.05", "O 0.00 1.57 4.05", "O -1.36 -0.79 4.07"], "highest_saddle": ["Zr 0.00 0.00 0.00", "O 0.72 -1.27 1.12", "O -0.99 1.32 1.08", "O -1.09 -0.25 -1.64", "O 1.75 -0.27 -1.27", "O 1.66 1.20 0.80", "O 0.40 1.96 -1.43", "O -2.14 -0.97 0.75", "Be 1.89 1.33 -0.95", "Be -1.68 0.05 1.88", "Be -1.04 1.38 -1.86", "Be 1.99 -0.39 1.55", "Be 0.93 -1.29 -2.03", "Be 0.43 2.15 1.51", "Be -2.39 -1.09 -0.95", "O 0.46 -2.64 -1.50", "Be 0.50 -2.78 1.45", "O -0.93 -0.28 3.15", "Be -1.01 -0.35 -3.26", "Be 3.19 -1.09 -0.79", "O -2.34 2.10 -1.50", "Be -2.36 2.18 1.38", "O 3.22 -1.09 0.84", "O -0.87 -3.39 0.79", "O 1.83 -0.28 3.10", "Be -0.92 -3.41 -0.86", "Be -2.21 -2.64 1.35", "O 0.42 3.58 0.81", "O 0.46 -1.09 -3.53", "O -2.26 -2.61 -1.41", "O 0.46 2.06 3.08", "Be 0.41 3.62 -0.83", "Be 0.46 -1.10 3.58", "Be 0.52 2.10 -3.17", "O -0.93 1.30 -3.52", "O -3.60 1.28 0.78", "O -3.66 -0.28 -1.42", "Be -3.74 -0.25 1.29", "Be -3.65 1.28 -0.89", "Be 1.81 -3.45 -0.83", "Be -0.89 1.32 3.66", "O 1.82 -3.47 0.80", "O 3.15 2.05 -1.42", "Be 3.18 2.06 1.37", "O 0.45 -2.68 3.07", "Be 1.81 1.27 3.61", "O 1.80 1.30 -3.65", "O 3.10 -2.60 -1.40", "Be 1.85 -0.25 -3.86", "Be 0.40 -2.88 -3.16", "O -2.27 2.05 3.02", "O -2.27 3.63 0.78", "Be 3.16 -2.67 1.37", "Be -2.29 3.64 -0.87", "Be -2.26 -1.14 3.65", "O -2.31 -1.10 -3.65"]}, "notes_on_the_results": {"doubts": ["In r²SCAN a form with the displaced host atom further from the guest, or the host further rearranged, lies up to 0.1 eV below the lowest compact form. It isn't the zero here, so the barrier may be too low by that much, or the defect may break up before it travels."]}, "warnings_in_any_run_including_those_set_aside": {"cutoff_below_recommended": "The cutoff of 420 eV is below the recommended 500 eV.", "changed_orbitals": "An atom's p, d or f electrons moved to other orbitals or atoms between two SCF runs.", "neb_end_point": "The first end point is at least 0.035 eV higher than another geometry on the same side of the energy maximum, so the barrier from this end point is underestimated.", "neb_electronic_states": "The barrier may be based on energies from two different electronic states."}, "run_times": ["a first look at one charge, with several r²SCAN relaxations side by side, in our DFT code (145 atoms): 476 s on 16 vCPUs (AMD EPYC).", "a stretch of the search, which is many r²SCAN relaxations and elastic bands, in our DFT code, 9 runs (145 to 433 atoms): 1,610 to 6,812 s each on 16 vCPUs (AMD EPYC).", "r²SCAN single point, in our DFT code, 2 runs (145 atoms): 19 to 23 s each on 16 vCPUs (AMD EPYC).", "r²SCAN single point, at the higher cutoff and on the finer mesh, in our DFT code, 9 runs (433 atoms): 70 to 94 s each on 16 vCPUs (AMD EPYC).", "relaxations in r²SCAN and then in HSE06, in our DFT code, 3 runs (145 atoms): 78 to 137 s each on 16 vCPUs (AMD EPYC).", "elastic bands in r²SCAN and then in HSE06, with their ends' relaxations, in our DFT code, 6 runs (145 atoms): 232 to 473 s each on 16 vCPUs (AMD EPYC).", "HSE06 single point, in our DFT code (145 atoms): 50 s on 16 vCPUs (AMD EPYC).", "r²SCAN single points that test a closed shell against spin-polarised states, in our DFT code, 3 runs (145 to 433 atoms): 57 to 199 s each on 16 vCPUs (AMD EPYC)."]}